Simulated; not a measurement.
{"formula": "C5H13N3O3", "space_group": "P-1", "property": "band gap", "method": {"name": "HSE06, without phonons or spin–orbit coupling, but for the values that name the coupling", "program": "dft", "known_error": "In our tests on crystals of molecules or rare-gas atoms, HSE06's gap was 2 to 4.6 eV narrower than our G₀W₀'s and 3.8 narrower than one measured band gap, though 0.3 above one edge of absorption."}, "notes": ["The nitrate ion also absorbs light near 4.1 eV, by an excitation within the ion, which a band gap leaves out (in water at 303 nm: Holliman et al., 2017, Sci. Rep. 7, 11105).", "HSE06's band edges were sought on its k-mesh, at points where the ground state's bands lie at or near their edges, and where its own levels pointed to a narrower gap. So a place that symmetry doesn't fix is usually taken from those bands, and is only rough.", "Coordinates of k are in the reciprocal axes of the conventional cell."], "values": {"band_gap_eV": 5.69, "gap_type": "indirect, but nearly direct", "valence_top_at": "zone-boundary point k = (0.5, 0.5, 0.5)", "conduction_bottom_at": "near k = (0.3, 0.24, 0.54)", "least_direct_gap_eV": 5.72, "least_direct_gap_at": "near k = (0.37, 0.38, 0.65)", "band_gap_with_spin_orbit_eV": 5.69}, "structure": {"cell": {"a": 6.396, "b": 6.693, "c": 10.122, "alpha": 77.2, "beta": 77.48, "gamma": 82.1}, "sites": [["C", "2i", 0.0202, 0.3024, 0.3388], ["C", "2i", 0.1251, 0.8194, 0.7025], ["C", "2i", 0.1318, 0.7498, 0.8567], ["C", "2i", 0.2851, 0.8652, 0.9014], ["C", "2i", 0.2884, 0.7975, 0.0547], ["H", "2i", -0.0308, 0.7719, 0.9177], ["H", "2i", 0.0643, 0.591, 0.3581], ["H", "2i", 0.0698, 0.9825, 0.679], ["H", "2i", 0.129, 0.8254, 0.117], ["H", "2i", 0.1868, 0.4429, 0.6744], ["H", "2i", 0.182, 0.5846, 0.8789], ["H", "2i", 0.2377, 0.0579, 0.3775], ["H", "2i", 0.239, 1.0311, 0.8763], ["H", "2i", 0.3069, 0.2946, 0.3955], ["H", "2i", 0.2865, 0.7985, 0.6413], ["H", "2i", 0.3383, 0.633, 0.0817], ["H", "2i", 0.3989, 0.8803, 0.0863], ["H", "2i", 0.4467, 0.8401, 0.8403], ["O", "2i", 0.2381, 0.7761, 0.3837], ["O", "2i", 0.4348, 0.1825, 0.6088], ["O", "2i", 0.496, 0.5373, 0.3415], ["N", "2i", 0.0347, 0.5003, 0.6634], ["N", "2i", 0.2037, 0.2129, 0.3706], ["N", "2i", 0.4347, 0.7102, 0.3724]], "relaxed_in": "r²SCAN+rVV10", "starting_structure": "a measured one from the Crystallography Open Database"}, "ground_state": {"method": "r²SCAN+rVV10", "program": "dft", "energy_above_hull_meV_per_atom": 253, "band_gap_eV": 4.19, "magnetic_order": "none"}, "notes_on_the_results": {"notes": ["Spin–orbit coupling doesn't change the gap in r²SCAN on this structure, and so is taken not to change HSE06's.", "The remaining notes are on the crystal's structure and ground state.", "Its volume ends 5% smaller than in the measured structure from which it began. The calculation leaves out thermal and zero-point expansion."]}, "run_times": {"this_property": ["HSE06 single point with band energies (48 atoms, 18 k-points, bands at 8 k-points): 24 s on 16 vCPUs (AMD EPYC).", "r²SCAN single point, 2 runs (48 atoms): 7 s (24 k-points) and 15 s (120 k-points) on 16 vCPUs (AMD EPYC).", "r²SCAN single point with band energies, 3 runs (48 atoms, 24 k-points): from 9 s (bands at 30 k-points) to 20 s (bands at 106 k-points) on 16 vCPUs (AMD EPYC), summing to 39 s.", "r²SCAN+SOC single point with band energies (48 atoms, 24 k-points, with a search for the band edges over many further k-points): 23 s on 16 vCPUs (AMD EPYC).", "Together these used 29 vCPU-minutes.", "Of these, the runs added for a study of the band edges with spin–orbit coupling (methods run: r²SCAN, r²SCAN+SOC) used 22 vCPU-minutes.", "A calculation may also rest on runs that weren't added for it."]}}